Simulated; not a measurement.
{"formula": "CuInSe2", "space_group": "I-42d", "property": "point defect", "of": {"defect": "In on Se's site"}, "method": {"name": "HSE06 supercell at one k-point, with the atoms relaxed from where r²SCAN left them after a search in PBEsol, and corrected for its size, with r²SCAN's changes of energy in a larger supercell of 128 atoms", "program": "VASP 6.6.1, with our DFT code for the band gap and the permittivities, our DFT code for the step to the valence-band top and the gap's change on relaxing, and pydefect 0.10.1 for the correction", "known_error": "This sort of defect wasn't checked systematically, but donors' levels deeper than 0.1 eV were 0.3 eV from measured ones on average, and anion vacancies' 0.5 eV; those tests had no larger supercell, no relaxation in the hybrid and no host whose gap r²SCAN closes. Any check of this hybrid's levels against measurement, here or in the notes, used r²SCAN's step from the supercell's highest filled level to the valence-band top. None was repeated with the hybrid's own step, which is used here. That step is calculated in our DFT code, and is taken to be the same in VASP."}, "notes": ["Charges from +3 to −3 were calculated, in a supercell of 48 atoms whose images lie 10.9 Å apart. There, at one mean-value k-point, away from Γ, VASP relaxed 38 defect structures with PBEsol, and then, with r²SCAN, the best at each charge that the defect held. A relaxation stops, often at its first step in the second functional, once it is predicted to gain under 4 meV more in the first or 8 meV in the second, and that gain is counted. One that runs out of steps may have up to 50 meV left. The size correction (after Kumagai and Oba) uses a static permittivity of 14.3 to 14.7 by axis, from our DFT code's perturbation theory with r²SCAN. That functional gives this crystal next to no gap, so the permittivity is a rough one, from a coarse k-mesh that avoids the points of high symmetry.", "Only the nearest neighbours are listed, so longer bonds may be left out.", "The remaining notes are on the crystal's structure and ground state.", "r²SCAN puts Cu's and Ag's filled d levels too high, so such a compound's gap is typically 0.6 to 1.1 eV too narrow, and can close."], "caution": "Some of these results are doubtful; see the notes after them.", "values": {"host_band_gap_eV": 0.85, "stable_charges": [1, 0], "transition_levels": [{"charges": "+1/0", "above_valence_band_eV": null, "below_conduction_band_eV": null}]}, "structure": {"cell": {"a": 5.803, "c": 11.67}, "sites": [["Cu", "4a", 0, 0, 0], ["In", "4b", 0, 0, 0.5], ["Se", "8d", 0.2205, 0.25, 0.125]], "relaxed_in": "r²SCAN", "starting_structure": "a measured one from the Crystallography Open Database"}, "ground_state": {"method": "r²SCAN", "program": "our DFT code", "energy_above_hull_meV_per_atom": 0, "magnetic_order": "none"}, "notes_on_the_results": {"notes": ["VASP then relaxed the perfect cell and seven of the defect's structures in HSE06, on the same lattice. The perfect cell's atoms moved by up to 0.03 Å, which gained 0.13 eV, and the defect's structures were given the same moves beforehand. The valence-band top is the perfect cell's highest level, moved by HSE06's own step from its k-point to the true top. The gap of 0.85 eV is HSE06's by our DFT code on r²SCAN's structure, plus the 0.10 eV by which relaxing widened it in the crystal's own cell. The step from the perfect cell's highest filled level to the valence-band top is 0.33 eV, by two HSE06 runs in our DFT code: the relaxed perfect supercell at its one k-point, and the crystal's own cell on a k-mesh, with its atoms given that part of the supercell's moves which keeps the crystal's symmetry. Having only one k-point shifts that level, usually downwards through the exact exchange, and counting the step from it cancels that error.", "A carrier that is widely spread in r²SCAN isn't shown to be localised in the hybrid. In so small a cell its exchange with itself and the size correction then make its level too deep, so that isn't settled.", "With r²SCAN, VASP also relaxed the states that are stable or nearly so in a larger supercell, of 128 atoms whose images lie 16.4 Å apart, and corrected them likewise. That changed their energies by +0.05 eV at +1 and −0.03 eV at 0. HSE06 wasn't run in that cell, and its energies at those charges are given the same changes.", "As the Fermi level rises through the gap, the defect's charge goes from +1 to 0. (+1/0) isn't settled, and came out 0.70 eV above the valence-band top and 0.15 eV below the conduction-band bottom. No negative state was found to be stable in the gap (though the crossing (0/−1) lies only 0.29 eV inside the conduction band).", "Counting from the valence-band top, the study from r²SCAN's energies, in HSE06's gap of 0.75 eV on r²SCAN's structure, has (+1/0) shallow, under 0.01 eV from the conduction-band bottom by a hydrogen-like model.", "At a charge of 0, with one unpaired electron, it has 2 Cu at 2.68 to 2.76 Å and 2 In at 2.80 Å, where Se had 2 Cu at 2.44 Å and 2 In at 2.60 Å, and lies 0.5 Å off the site. At a charge of +1, it has 2 Cu at 2.80 Å and 2 In at 2.80 Å, where Se had 2 Cu at 2.44 Å and 2 In at 2.60 Å, and lies 0.3 Å off the site.", "At a charge of +3 it can rearrange, but the best such structure that was found misses being stable by 0.08 eV where it comes nearest: it has 2 Cu at 2.71 Å, where Se had 2 Cu at 2.44 Å and 2 In at 2.60 Å, and lies 0.8 Å off the site.", "The defect's own relaxation in HSE06 gained 0.25 eV at +3, 0.07 eV at +2, 0.04 eV at +1, 0.02 eV at 0, 0.02 eV at −1, 0.01 eV at −2 and 0.01 eV at −3.", "The following capture's numbers are only for information, and aren't settled, since its level isn't. At a charge of 0 the defect can capture a hole from the valence-band top, which frees 0.70 eV. The atoms then move, and give 0.21 eV to phonons, so the emission peaks at 0.49 eV. Of that relaxation, 0.03 eV is the correction for the cell's size, mostly for the ions' polarisation beyond it. The motion and its forces are only those within the cell. By the forces that set off that motion, the phonons' mean energy is 14 meV, and so the Huang–Rhys factor is 16. That makes the band 0.13 eV wide at half its height in the cold, and 0.25 eV at 300 K. The two states' parabolas cross 0.29 eV up, which is the classical barrier to capture without light. Any error in HSE06's gap passes into these energies."]}, "run_times": {"this_property": ["Our DFT code, r²SCAN single point (8 atoms, 75 k-points): 8 s on 4 vCPUs (AMD EPYC).", "Our DFT code, HSE06 single point with band energies, 2 runs (8 atoms, 75 k-points): 48 s (bands at 1 k-point) and 62 s (bands at 3 k-points) on 16 vCPUs (AMD EPYC).", "Our DFT code, HSE06 single point (8 atoms, 75 k-points): 34 s on 16 vCPUs (AMD EPYC).", "Our DFT code, r²SCAN single point with band energies (8 atoms, 5×5×5 k-mesh, bands at 4 k-points): 9 s on 4 vCPUs (AMD EPYC).", "Our DFT code, r²SCAN DFPT permittivity and Born charges with their ground state (8 atoms, 75 k-points): 13 min on 4 vCPUs (AMD EPYC).", "Our DFT code, r²SCAN DFPT Γ-point phonons with their ground state (8 atoms, 75 k-points): 11 min on 16 vCPUs (AMD EPYC).", "pydefect, finite-size charge corrections, 50 runs: 1 to 4 s each on 4 vCPUs, summing to 2.0 min.", "Our DFT code, HSE06 single point of the perfect supercell for the step to the valence-band top (48 atoms, 1 k-point): 32 s on 16 vCPUs (Intel Xeon).", "Our DFT code, HSE06 single point with band edges, on the relaxed atoms, for the step to the valence-band top (8 atoms, 125 k-points): 36 s on 16 vCPUs (Intel Xeon).", "Our DFT code, HSE06 single point with band edges for the step to the valence-band top (8 atoms, 125 k-points): 15 s on 16 vCPUs (Intel Xeon).", "Its runs, timed or not, include those on the perfect crystal, and the semilocal search for the defect's structures."]}}